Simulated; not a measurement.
{"formula": "CoSi", "space_group": "P2_13", "property": "the elastic constants, and the bulk, shear and Young's moduli", "method": {"name": "small strains, starting from the crystal as relaxed in rev-vdW-DF2", "program": "VASP 6.6.1", "run_in": "rev-vdW-DF2", "as_run": ["VASP strained the relaxed crystal, in rev-vdW-DF2."], "in_general": "The cell is strained slightly along each independent direction, its atoms are relaxed, and the elastic constants are read from the stresses, in the ground state's own method and magnetic order. The moduli are Hill's means for a dense polycrystal at 0 K. They say how a perfect crystal gives at first, and nothing of when it yields or breaks. Our DFT code, VASP or ABINIT gives the forces and stresses, and our own scripts fit the constants to them. Outside our DFT code they also relax the atoms, and they correct VASP's stress for its cutoff."}, "notes": ["VASP strained the relaxed crystal, in rev-vdW-DF2."], "structure": {"cell": {"a": 4.419}, "sites": [["Co", "4a", 0.1049, 0.1049, 0.1049], ["Si", "4a", 0.4071, 0.4071, 0.4071]], "relaxed_in": "rev-vdW-DF2", "starting_structure": "a measured one from the Crystallography Open Database"}, "values": {"bulk_modulus_in_GPa": 222, "shear_modulus_in_GPa": 117, "Young's_modulus_in_GPa": 298}, "notes_on_the_results": {"notes": ["Elastic constants in GPa (atoms relaxed under strains of about 2%): C₁₁ = 370, C₁₂ = 148, C₄₄ = 121.", "A polycrystal, by Hill's mean: bulk modulus 222 GPa, shear modulus 117 GPa, Young's modulus 298 GPa, Poisson's ratio 0.28."]}, "run_times": {"this_calculation": ["The learned potential PET-OMat, finite-difference Hessian to precondition DFT's relaxation, 2 runs (8 atoms): 13 s each on 4 vCPUs (AMD EPYC).", "VASP, rev-vdW-DF2 relaxation in a fixed cell for the elastic constants, 2 runs (8 atoms, 15×15×15 k-mesh, 3 steps): 35 to 38 min each on 16 vCPUs (AMD EPYC).", "Together these used 20 vCPU-hours."]}}